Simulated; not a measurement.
{"formula": "Y5PdGa2", "space_group": "Pbam", "property": "relaxed structure and formation energy", "method": {"name": "r²SCAN", "program": "dft", "known_error": "On alloys and other crystals with few anions or none in our tests, it missed measured formation enthalpies by 0.05 eV per atom and volumes by 1.5% on average. Its competing phases and elements may have used any of our builds. Put on one zero, their energies agreed within 0.13 meV per atom in nine of ten, but about one magnetic run in fifty ended in another state."}, "notes": ["A learned potential took the relaxation's first steps, and DFT finished it. No distortion of lower symmetry was looked for, except any that an order of spins or orbitals brings, so the crystal may be unstable against one.", "The hull is built from a list of measured and predicted phases of these elements, in the same method. Most of those were relaxed by a learned potential and then loosely by DFT, which in a few left the potential's cell as it was.", "In our tests the cohesive energies of 22 transition metals missed by 0.4 eV per atom on average, and a compound carries its elements' errors in proportion.", "The states at the Fermi level are averaged over about 0.1 eV.", "A label such as Y1 counts that element's sites, in the structure's order.", "The formation energy is relative to hcp Y (ferromagnetic in r²SCAN, unlike the real metal; the moments lower that metal by about 40 meV per Y atom), fcc Pd (ferromagnetic in r²SCAN, unlike the real metal; the moments lower that metal by about 10 meV per Pd atom) and α-Ga.", "Our list of phases has no other structure of this formula, so none was compared."], "values": {"formation_energy_eV_per_atom": -0.594, "energy_above_hull_meV_per_atom": 50, "cohesive_energy_eV_per_atom": 4.39, "band_gap_eV": 0.0, "states_at_fermi_level_per_eV_per_atom": 0.63, "unenhanced_sommerfeld_coefficient_mJ_per_K2_per_mol_of_atoms": 1.49, "density_g_per_cm3": 5.58, "volume_Å3_per_atom": 25.66, "magnetic_order": "none", "dimensions_of_bonding": 3, "is_polar": false, "nearest_neighbours_Å": {"Y–Pd": 2.85, "Y–Ga": 3.02}, "neighbours": {"Y1": "4 Ga at 3.12 Å, 8 Y (4 at 3.41, 2 at 3.66 and 2 at 3.68 Å) and 2 Pd at 3.64 Å", "Y2": "1 Pd at 2.86 Å, 4 Ga (2 at 3.09 and 2 at 3.19 Å) and 8 Y at 3.57 to 3.74 Å", "Y3": "2 Pd at 2.85 Å, 3 Ga (1 at 3.02, 1 at 3.17 and 1 at 3.54 Å) and 5 Y (1 at 3.40, 2 at 3.41 and 2 at 3.57 Å)", "Pd": "8 Y (4 at 2.85, 2 at 2.86 and 2 at 3.64 Å)", "Ga": "9 Y at 3.02 to 3.54 Å"}, "lowest_mixture_of_other_formulas": [{"formula": "Y3Ga2", "space_group": "I4/mcm", "share_of_atoms": 0.625, "formation_energy_eV_per_atom": -0.653, "structure_is_from": "the Materials Project"}, {"formula": "Y3Pd", "space_group": "Pnma", "share_of_atoms": 0.25, "formation_energy_eV_per_atom": -0.481, "structure_is_from": "the Materials Project"}, {"formula": "YPd", "space_group": "Cmcm", "share_of_atoms": 0.125, "formation_energy_eV_per_atom": -0.921, "structure_is_from": "the Materials Project"}], "energy_above_that_mixture_meV_per_atom": 50}, "structure": {"cell": {"a": 7.281, "b": 12.303, "c": 4.584}, "sites": [["Y", "2a", 0, 0, 0], ["Y", "4g", 0.1514, 0.2854, 0], ["Y", "4h", 0.1845, 0.5847, 0.5], ["Pd", "2c", 0, 0.5, 0], ["Ga", "4h", 0.0765, 0.8345, 0.5]], "relaxed_in": "r²SCAN", "before_relaxation": {"source": "a guess, made by putting other elements into a known structure and scaling its cell", "space_group": "Pbam", "cell": {"a": 7.486, "b": 11.855, "c": 4.615}, "sites": [["Y", "2a", 0, 0, 0], ["Y", "4g", 0.1392, 0.2944, 0], ["Y", "4h", 0.1794, 0.5789, 0.5], ["Pd", "2c", 0, 0.5, 0], ["Ga", "4h", 0.0804, 0.8369, 0.5]]}}, "notes_on_the_results": {"notes": ["No lower state came from starting with parallel or opposed spins."]}, "run_times": {"relaxation_and_ground_state": ["The learned potential PET-MAD, first guess at the structure, which DFT may not use (16 atoms): 12 s on 4 vCPUs (AMD EPYC).", "r²SCAN single point, 2 runs (16 atoms): 24 s (96 k-points, light settings) and 70 s (24 k-points, spin-polarised) on 4 vCPUs (Intel Xeon).", "r²SCAN single point, 11 runs (16 atoms): from 10 s to 41 s (both of those: 96 k-points, spin-polarised, light settings) on 16 vCPUs, summing to 3.8 min.", "r²SCAN relaxation (16 atoms, 96 k-points, 7 steps): 37 s on 16 vCPUs (Intel Xeon).", "r²SCAN single point with band energies (16 atoms, 112 k-points, bands at 127 k-points): 16 s on 16 vCPUs (AMD EPYC).", "Together these used 81 vCPU-minutes."]}}